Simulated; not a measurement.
{"formula": "La2NiPd", "space_group": "Amm2", "property": "orbital make-up of the electronic states", "method": {"name": "r²SCAN, with Löwdin's projections of the states", "program": "our DFT code", "known_error": "In our tests on 61 crystals, our DFT code and VASP agreed within 0.05 eV on a centre and 1 point on a share nine times in ten, but another choice of orbitals often changes a share by 10 to 60% of itself, and typically moves a centre by 0.1 eV, or by 0.3 for an early metal's d and 0.7 for a metal's p."}, "notes": ["Our DFT code projects the states on free atoms' orbitals, made orthogonal by Löwdin's method, and our own script averages over energy, so counts and shares are approximate.", "A shell's centre is the mean energy of the middle 80% of its filled states, over all its element's atoms, and its marks are the means around their 10% and 90% points. Its count includes its share of the bonds, so a formally empty shell has one too.", "Energies are from the Fermi level, and states are counted down to −12 eV, or −17 for La 5d. A shell may have gaps between its marks, so its centre is a mean and needn't be a level. Weight in a distant band can pull a mark far out, and the centre too.", "Densities of states are of both spins, and are converged to about 5%, except beside narrow peaks and in dips. Those at the Fermi level are averaged over about 0.1 eV, so beside a steep edge they take in its tail.", "The rest of the states lies in shells that aren't named, such as most elements' outer s, or in no orbital, as between the atoms. Most metals' empty p shells aren't projected on, so their neighbours' counts and shares take in part of that weight.", "The d shell of La is wide enough to take in part of the neighbours' states, so its weight in the filled states and at the Fermi level can be too high.", "The f shell of La is empty in the free atom, so its count is mixed in from other states, and its weight in the filled states and at the Fermi level depends much on the projection."], "structure": {"cell": {"a": 4.526, "b": 3.924, "c": 10.927}, "sites": [["La", "2a", 0, 0, 0], ["La", "2b", 0.5, 0, 0.27], ["Ni", "2a", 0, 0, 0.7196], ["Pd", "2b", 0.5, 0, 0.5548]], "relaxed_in": "r²SCAN", "starting_structure": "a calculated one from the Open Quantum Materials Database"}, "values": {"filled_shells": {"La 5d": {"electrons_per_atom": 2.2, "centre_eV": -2.02, "lower_mark_eV": -4.0, "upper_mark_eV": -0.3}, "La 4f": {"electrons_per_atom": 0.2, "centre_eV": -1.84, "lower_mark_eV": -3.8, "upper_mark_eV": -0.2}, "Ni 3d": {"electrons_per_atom": 8.9, "centre_eV": -1.63, "lower_mark_eV": -2.3, "upper_mark_eV": -1.3}, "Pd 4d": {"electrons_per_atom": 9.2, "centre_eV": -3.6, "lower_mark_eV": -4.1, "upper_mark_eV": -2.6}}, "states_at_the_fermi_level_per_eV_per_atom": 0.74, "mean_states_per_eV_per_atom_in_ranges_from_the_fermi_level": {"−1.5 to 0 eV": 0.92, "−0.3 to 0 eV": 0.73, "0 to 0.3 eV": 0.88, "0 to 1.5 eV": 1.12}, "shares_at_the_fermi_level_percent": {"La 5d": 60, "Ni 3d": 9, "La 4f": 6, "Pd 4d": 3, "the rest": 21}, "states_at_the_fermi_level_per_eV_per_atom_of_its_element": {"La 5d": 0.89, "La 4f": 0.085, "Ni 3d": 0.28, "Pd 4d": 0.1}}, "ground_state": {"method": "r²SCAN", "program": "our DFT code", "energy_above_hull_meV_per_atom": 19, "magnetic_order": "none"}, "notes_on_the_results": {"notes": ["Within 1.5 eV of the Fermi level the density of states, per eV and atom and averaged over about 0.1 eV, is highest (3.88) at the lower end of that range. Within 1.5 eV of the Fermi level it is lowest (0.16) at −0.90 eV."]}, "run_times": {"this_property": ["Our DFT code, r²SCAN single point with density of states (4 atoms, 800 k-points, 4,860-point k-mesh for the density of states): 35 s on 16 vCPUs (AMD EPYC)."]}}